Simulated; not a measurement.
{"formula": "ScRhCuIn", "space_group": "F-43m", "property": "orbital make-up of the electronic states", "method": {"name": "r²SCAN, with Löwdin's projections of the states", "program": "our DFT code", "known_error": "In our tests on 61 crystals, our DFT code and VASP agreed within 0.05 eV on a centre and 1 point on a share nine times in ten, but another choice of orbitals often changes a share by 10 to 60% of itself, and typically moves a centre by 0.1 eV, or by 0.3 for an early metal's d and 0.7 for a metal's p."}, "notes": ["Our DFT code projects the states on free atoms' orbitals, made orthogonal by Löwdin's method, and our own script averages over energy, so counts and shares are approximate.", "A shell's centre is the mean energy of the middle 80% of its filled states, over all its element's atoms, and its marks are the means around their 10% and 90% points. Its count includes its share of the bonds, so a formally empty shell has one too.", "Energies are from the Fermi level, and states are counted down to −12 eV, or −17 for Sc 3d, In 5s and In 5p. A shell may have gaps between its marks, so its centre is a mean and needn't be a level. Weight in a distant band can pull a mark far out, and the centre too.", "Densities of states are of both spins, and are converged to about 5%, except beside narrow peaks and in dips. Those at the Fermi level are averaged over about 0.1 eV, so beside a steep edge they take in its tail.", "The rest of the states lies in shells that aren't named, such as most elements' outer s, or in no orbital, as between the atoms. Most metals' empty p shells aren't projected on, so their neighbours' counts and shares take in part of that weight.", "The d shell of Sc is wide enough to take in part of the neighbours' states, so its weight in the filled states and at the Fermi level can be too high.", "These states are calculated without spin–orbit coupling, which would split In 5p."], "structure": {"cell": {"a": 6.405}, "sites": [["Sc", "4a", 0, 0, 0], ["Rh", "4c", 0.25, 0.25, 0.25], ["Cu", "4d", 0.75, 0.75, 0.75], ["In", "4b", 0.5, 0.5, 0.5]], "relaxed_in": "r²SCAN", "starting_structure": "a calculated one from the Open Quantum Materials Database"}, "values": {"filled_shells": {"Sc 3d": {"electrons_per_atom": 1.8, "centre_eV": -2.34, "lower_mark_eV": -5.3, "upper_mark_eV": -0.3}, "Rh 4d": {"electrons_per_atom": 8.5, "centre_eV": -2.37, "lower_mark_eV": -4.0, "upper_mark_eV": -1.2}, "Cu 3d": {"electrons_per_atom": 9.7, "centre_eV": -3.35, "lower_mark_eV": -3.9, "upper_mark_eV": -2.4}, "In 5s": {"electrons_per_atom": 1.2, "centre_eV": -6.5, "lower_mark_eV": -8.0, "upper_mark_eV": -2.2}, "In 5p": {"electrons_per_atom": 2.6, "centre_eV": -3.07, "lower_mark_eV": -5.3, "upper_mark_eV": -0.5}}, "states_at_the_fermi_level_per_eV_per_atom": 0.53, "mean_states_per_eV_per_atom_in_ranges_from_the_fermi_level": {"−1.5 to 0 eV": 0.49, "−0.3 to 0 eV": 0.58, "0 to 0.3 eV": 0.52, "0 to 1.5 eV": 0.41}, "shares_at_the_fermi_level_percent": {"Sc 3d": 31, "Rh 4d": 26, "In 5p": 24, "Cu 3d": 6, "In 5s": 3, "the rest": 11}, "states_at_the_fermi_level_per_eV_per_atom_of_its_element": {"Sc 3d": 0.66, "Rh 4d": 0.56, "Cu 3d": 0.13, "In 5s": 0.054, "In 5p": 0.51}}, "ground_state": {"method": "r²SCAN", "program": "our DFT code", "energy_above_hull_meV_per_atom": 88, "magnetic_order": "none"}, "notes_on_the_results": {"notes": ["Within 1.5 eV of the Fermi level the density of states, per eV and atom and averaged over about 0.1 eV, is highest (0.62) at +0.75 eV. Within 1.5 eV of the Fermi level it is lowest (0.18) at +1.20 eV."]}, "run_times": {"this_property": ["Our DFT code, r²SCAN single point with density of states (4 atoms, 10×10×10 k-mesh, 18×18×18 k-mesh for the density of states): 19 s on 4 vCPUs (AMD EPYC)."]}}